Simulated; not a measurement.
{"formula": "NiPt2Ag", "space_group": "R-3m", "property": "electric field gradients and quadrupole couplings", "method": {"name": "r²SCAN", "program": "our DFT code", "known_error": "These runs use our DFT code's usual PAW data, as the ground state did."}, "notes": ["The gradients are for atoms at rest. Vzz is the tensor's principal value of largest size. A coupling is the size of eQVzz/h, for the isotope's tabulated quadrupole moment Q (Stone, IAEA, INDC(NDS)-0833, 2021).", "Spin–orbit coupling is left out, which can move the gradients at and beside Pt. In our tests it moved some heavy elements' by next to nothing, and Bi's in Bi₂Se₃ by over half.", "We haven't compared a gradient at Pt with measurement, so the known error doesn't cover it.", "The gradients are those of the magnetic state, whose order, uneven filling of the orbitals or slight distortion can give a site a gradient or an asymmetry that the structure's symmetry forbids. Where it makes a site's atoms differ, the largest is given. An NQR line leaves out the hyperfine field of that order, which would split it.", "The remaining notes are on the crystal's structure and ground state.", "r²SCAN can give a metal moments that are too large, or that the real one lacks, and can choose the wrong order."], "caution": "Some of these results are doubtful; see the notes after them.", "values": {"sites": {"Ni": {"Vzz_1e21_V_per_m2": -1.87, "asymmetry": 0.0, "isotope": "61Ni", "quadrupole_coupling_size_MHz": 7.33, "highest_NQR_line_MHz": 3.66}, "Pt": {"Vzz_1e21_V_per_m2": 8.62, "asymmetry": 0.0, "Vzz_axis": "along c"}, "Ag": {"Vzz_1e21_V_per_m2": -2.63, "asymmetry": 0.0}}}, "structure": {"cell": {"a": 2.765, "c": 26.797}, "sites": [["Ni", "3a", 0, 0, 0], ["Pt", "6c", 0, 0, 0.2573], ["Ag", "3b", 0, 0, 0.5]], "relaxed_in": "r²SCAN", "starting_structure": "a calculated one from the Alexandria database"}, "ground_state": {"method": "r²SCAN", "program": "our DFT code", "energy_above_hull_meV_per_atom": 20, "magnetic_order": "ferromagnetic"}, "notes_on_the_results": {"notes": ["By Löwdin's projections in our DFT code, Pt's d orbitals hold 9.06 electrons, and dxy + dx²−y² − (dxz + dyz)/2 − dz² is −0.13, with z along the axis of Vzz. These counts move charge from anions to cations, so they compare only between sites with like neighbours, and to about 0.03 electron. A positive imbalance makes Vzz more positive, but uneven p orbitals, which aren't counted, often outweigh it.", "The gradient at Pt is what is left of large parts that cancel.", "The gradient at Ni is less sure than the known error says. In our repeats of gradients over 0.3 × 10²¹ V/m² that passed our other checks, our DFT code's and VASP's sizes differed by over a quarter at 17 of 48 sites of Ni, against 4% of the sites of most other elements.", "At Ni and Ag, a coarser mesh of k-points may change the gradient by up to a quarter, or by 0.04 × 10²¹ V/m² where it is small."]}, "run_times": {"this_property": ["Our DFT code, r²SCAN single point with electric field gradients (4 atoms, 21,296 k-points, spin-polarised): 3.1 min on 16 vCPUs (Intel Xeon).", "Our DFT code, r²SCAN single point with electric field gradients on a coarser k-mesh as a check (4 atoms, 6,912 k-points, spin-polarised): 4.2 min on 4 vCPUs (Intel Xeon).", "Our DFT code, r²SCAN single point (4 atoms, 4,624 k-points, spin-polarised): 55 s on 16 vCPUs (AMD EPYC).", "Together these used 82 vCPU-minutes."]}}